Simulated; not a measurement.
{"formula": "EuCd2P2", "space_group": "P-3m1", "property": "relaxed structure and ground state", "method": {"name": "rVV10", "program": "VASP 6.6.1", "in_general": "The crystal is relaxed with density functional theory in VASP, a plane-wave PAW code, using rVV10, a nonlocal van der Waals functional, with spin. DFT starts from a learned potential's guess (PET-MAD or PET-OMat) where that lies near the starting structure, and from the starting structure too where the guess goes far. A few collinear magnetic orders are tried wherever a moment survives, and the relaxation keeps the starting symmetry unless such an order lowers it. All this is at 0 K, for perfectly ordered crystals, without zero-point energy, spin–orbit coupling or a Hubbard U. VASP gives the energies, forces and stresses, and our own optimiser moves the atoms and the cell, with the stress corrected for the finite cutoff."}, "caution": "Some of these results are doubtful; see the notes after them.", "values": {"volume_Å3_per_atom": 23.62, "density_g_per_cm3": 6.17, "formation_energy_eV_per_atom": -0.616, "band_gap_eV": 0.0, "magnetic_order": "ferromagnetic", "net_spin_moment_μB_per_formula_unit": 6.98, "largest_atomic_spin_moment_μB": 6.74}, "structure": {"cell": {"a": 4.384, "c": 7.094}, "sites": [["Eu", "1a", 0, 0, 0], ["Cd", "2d", "1/3", "2/3", 0.3607], ["P", "2d", "1/3", "2/3", 0.7594]], "relaxed_in": "rVV10", "starting_structure": "a calculated one from the Materials Project", "before_relaxation": {"space_group": "P-3m1", "cell": {"a": 4.34, "c": 7.133}, "sites": [["Eu", "1a", 0, 0, 0], ["Cd", "2d", "1/3", "2/3", 0.3616], ["P", "2d", "1/3", "2/3", 0.753]]}}, "notes_on_the_results": {"notes": ["Relaxed EuCd₂P₂: space group P-3m1, 5 atoms in the primitive cell, 23.62 Å³ per atom, 6.17 g/cm³", "Neighbours: Eu has 6 P at 3.05 Å and 6 Cd at 3.60 Å [EuP₆ octahedron]. Cd has 4 P (3 at 2.67 and 1 at 2.83 Å), 3 Cd at 3.21 Å and 3 Eu at 3.60 Å [CdP₄ tetrahedron]. P has 4 Cd (3 at 2.67 and 1 at 2.83 Å) and 3 Eu at 3.05 Å.", "Formation energy: −0.616 eV per atom, from bcc Eu (space group Im-3m, antiferromagnetic in rVV10), hcp Cd (space group P6_3/mmc) and black P (space group Cmce; measured enthalpies usually start from red P or else from white P, which lies higher).", "Magnetism: undecided, since the lowest states are too close to rank with confidence. One has opposed spins and no net moment, and the results here are for another, which is ferromagnetic, with a net moment of 6.98 μB per formula unit (μ₀M = 0.689 T). The moments within atomic spheres, whose radii are about 0.4 of each atom's shortest bond and so grow with it, are Eu 6.74 μB.", "This is the lowest state found from five collinear starts. On the structure relaxed from parallel spins, rougher runs with fewer k-points give the states these energies in meV per Eu, by the share of Eu–Eu pairs that are opposed: parallel, 0; none at 4.38 Å and all at 7.09 Å, +3.7; 1/3 at 4.38 Å and half at 7.09 Å, +10.2; 2/3 at 4.38 Å and all at 7.09 Å, +14.6. With the full k-points, and relaxed only where that promised a gain, the best other state lies 3.0 meV per Eu higher. The list leaves out further states, from +15.2 up.", "Band gap (rVV10): none, as the valence and conduction bands overlap, by at least 0.39 eV. The density of states at the Fermi level, averaged over about 0.1 eV, is 0.14 per eV per atom. Its spin polarisation is 78%, in favour of the majority spin. But rVV10 puts europium's filled 4f states too high, which often closes a gap, and makes what is said of the two spins unreliable. The electrons here nearly fill whole bands, so the real crystal may well be a semiconductor."], "on_the_method": {"caveats": ["The density of states at the Fermi level, averaged over about 0.1 eV, is 0.14 per eV per atom. Its spin polarisation is 78%, in favour of the majority spin. But rVV10 puts europium's filled 4f states too high, which often closes a gap, and makes what is said of the two spins unreliable."]}}, "run_times": {"this_calculation": ["VASP, rVV10 single point, 9 runs (spin-polarised): from 31 s (5 atoms, 48 k-points, light settings) to 4.1 min (10 atoms, 225 k-points) on 16 vCPUs, summing to 18 min.", "VASP, rVV10 single point (20 atoms, 128 k-points, spin-polarised, light settings): 6.9 min on 32 vCPUs (Intel Xeon).", "The learned potential PET-OMat, finite-difference Hessian to precondition DFT's relaxation (5 atoms): 14 s on 4 vCPUs (AMD EPYC).", "VASP, rVV10 relaxation (5 atoms, 240 k-points, spin-polarised, 3 steps): 3.8 min on 16 vCPUs (Intel Xeon).", "VASP, rVV10 single point with band energies (5 atoms, 450 k-points, bands at 459 k-points, spin-polarised): 5.1 min on 16 vCPUs (AMD EPYC).", "Together these used 11 vCPU-hours."]}}